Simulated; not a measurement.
{"material": "amorphous Ti₀.₆Zn₀.₄O₁.₆ on GaN", "family": "amorphous insulators on GaN and silicon carbide", "design": {"channel": "GaN", "host": "Ti", "guest": "Zn", "share": 0.4, "nitrogen": 0}, "what": "one periodic stack of amorphous Ti₀.₆Zn₀.₄O₁.₆ and GaN(0001), with two interfaces", "formula": "Ga120Ti27Zn18H18N120O81", "method": "Quenched from the melt with the learned potential PET-MAD, and partly relaxed in r²SCAN with the channel's inner planes held. The barriers use this stack's line-up, HSE06 edges for the channel, and dielectric-dependent PBE0 edges for the vibrating glass. The channel is two mirrored halves, whose backs are capped with hydrogen and face each other across a gap.", "check_against_measurements": {"summary": "Barriers for holes were compared with 18 photoemission values from three groups, mostly of simple oxides on GaN. A change of insulator within one group's values was 0.63 eV off, against 1.03 eV for predicting no change, but among the metal oxides alone it was hardly better than predicting no change. Barriers for electrons failed the same check (1.6 eV off, no better than no change), and oxynitrides, the interface's own dipole and the other properties are unchecked.", "properties": {"barrier for holes": {"bar": "missed, with an error in a change of 0.63 eV, where 0.5 was allowed and predicting no change gives 1.03", "least_change_taken_as_resolved": "0.65 eV"}}, "failed": {"barrier for electrons": "an error in a change of 1.63 eV, against a bar of 0.50 and 1.60 for predicting no change"}}, "caveats": ["The hybrid's gaps of these glasses can miss those of real films by about 2 eV either way. Silica's is 9.9 eV against a measured 8.9 (Afanas'ev and Stesmans, 2000), and MgO's barriers on GaN are 2.3 eV for holes and 0.1 for electrons, against a measured 1.2 and 2.8 (Supardan and colleagues, 2019)."], "caution": "Some of these results are doubtful; see the notes after them.", "against_photoemission": "This very pair wasn't compared. In the check's TiO₂ on GaN, the insulator's conduction edge over the channel's valence edge is 0.53 eV above one group's measured value, and the barrier for holes is 0.34 eV above one group's measured value. This design may miss by another amount.", "quench_ps": 14.1, "barriers_ev": {"electrons": 0.654, "holes": 1.122}, "r2scan_gap_at_one_k_point_ev": 2.393, "largest_force_left_ev_angstrom": 0.209, "structure_from_learned_potential": {"lattice_angstrom": [[9.567, 5.524, 0.0], [-9.567, 5.524, 0.0], [0.0, 0.0, 46.008]], "sites_fractional": [["Ga", 0.9974, 0.505, 0.6095], ["Ga", 0.1661, 0.838, 0.6088], ["Ga", 0.9963, 0.9983, 0.6113], ["Ga", 0.1618, 0.3312, 0.6079], ["Ga", 0.3306, 0.6677, 0.6097], ["Ga", 0.3292, 0.1644, 0.6104], ["Ga", 0.4947, 0.4964, 0.6092], ["Ga", 0.6583, 0.8286, 0.6096], ["Ga", 0.4984, 0.995, 0.6079], ["Ga", 0.6621, 0.3308, 0.6107], ["Ga", 0.8255, 0.6661, 0.6099], ["Ga", 0.8328, 0.1654, 0.6111], ["N", 0.1647, 0.67, 0.5959], ["N", 0.3346, 0.0029, 0.5952], ["N", 0.1632, 0.1635, 0.5958], ["N", 0.329, 0.5001, 0.5957], ["N", 0.4957, 0.8295, 0.5943], ["N", 0.4965, 0.3295, 0.596], ["N", 0.6599, 0.6634, 0.5953], ["N", 0.8291, 0.9969, 0.5972], ["N", 0.6669, 0.1657, 0.5965], ["N", 0.8274, 0.4991, 0.5965], ["N", 0.9941, 0.8317, 0.5961], ["N", 0.9961, 0.3354, 0.596], ["Ga", 0.1667, 0.6672, 0.5534], ["Ga", 0.3337, 0.0009, 0.5531], ["Ga", 0.1664, 0.1657, 0.5534], ["Ga", 0.3332, 0.5005, 0.5533], ["Ga", 0.4995, 0.8326, 0.5527], ["Ga", 0.4996, 0.3325, 0.5536], ["Ga", 0.6659, 0.6663, 0.5533], ["Ga", 0.833, 0.9997, 0.5541], ["Ga", 0.6673, 0.1669, 0.5538], ["Ga", 0.8323, 0.4998, 0.5538], ["Ga", 0.9989, 0.8333, 0.5537], ["Ga", 0.9991, 0.3335, 0.5535], ["N", 0.0, 0.5, 0.5395], ["N", 0.1667, 0.8333, 0.5395], ["N", 0.0, 0.0, 0.5395], ["N", 0.1667, 0.3333, 0.5395], ["N", 0.3333, 0.6667, 0.5395], ["N", 0.3333, 0.1667, 0.5395], ["N", 0.5, 0.5, 0.5395], ["N", 0.6667, 0.8333, 0.5395], ["N", 0.5, 0.0, 0.5395], ["N", 0.6667, 0.3333, 0.5395], ["N", 0.8333, 0.6667, 0.5395], ["N", 0.8333, 0.1667, 0.5395], ["Ga", 0.0, 0.5, 0.4969], ["Ga", 0.1667, 0.8333, 0.4969], ["Ga", 0.0, 0.0, 0.4969], ["Ga", 0.1667, 0.3333, 0.4969], ["Ga", 0.3333, 0.6667, 0.4969], ["Ga", 0.3333, 0.1667, 0.4969], ["Ga", 0.5, 0.5, 0.4969], ["Ga", 0.6667, 0.8333, 0.4969], ["Ga", 0.5, 0.0, 0.4969], ["Ga", 0.6667, 0.3333, 0.4969], ["Ga", 0.8333, 0.6667, 0.4969], ["Ga", 0.8333, 0.1667, 0.4969], ["N", 0.1667, 0.6667, 0.483], ["N", 0.3333, 1.0, 0.483], ["N", 0.1667, 0.1667, 0.483], ["N", 0.3333, 0.5, 0.483], ["N", 0.5, 0.8333, 0.483], ["N", 0.5, 0.3333, 0.483], ["N", 0.6667, 0.6667, 0.483], ["N", 0.8333, 1.0, 0.483], ["N", 0.6667, 0.1667, 0.483], ["N", 0.8333, 0.5, 0.483], ["N", 0.0, 0.8333, 0.483], ["N", 1.0, 0.3333, 0.483], ["Ga", 0.1667, 0.6667, 0.4405], ["Ga", 0.3333, 1.0, 0.4405], ["Ga", 0.1667, 0.1667, 0.4405], ["Ga", 0.3333, 0.5, 0.4405], ["Ga", 0.5, 0.8333, 0.4405], ["Ga", 0.5, 0.3333, 0.4405], ["Ga", 0.6667, 0.6667, 0.4405], ["Ga", 0.8333, 1.0, 0.4405], ["Ga", 0.6667, 0.1667, 0.4405], ["Ga", 0.8333, 0.5, 0.4405], ["Ga", 0.0, 0.8333, 0.4405], ["Ga", 1.0, 0.3333, 0.4405], ["N", 0.0, 0.5, 0.4266], ["N", 0.1667, 0.8333, 0.4266], ["N", 0.0, 0.0, 0.4266], ["N", 0.1667, 0.3333, 0.4266], ["N", 0.3333, 0.6667, 0.4266], ["N", 0.3333, 0.1667, 0.4266], ["N", 0.5, 0.5, 0.4266], ["N", 0.6667, 0.8333, 0.4266], ["N", 0.5, 0.0, 0.4266], ["N", 0.6667, 0.3333, 0.4266], ["N", 0.8333, 0.6667, 0.4266], ["N", 0.8333, 0.1667, 0.4266], ["Ga", 0.0, 0.5, 0.384], ["Ga", 0.1667, 0.8333, 0.384], ["Ga", 0.0, 0.0, 0.384], ["Ga", 0.1667, 0.3333, 0.384], ["Ga", 0.3333, 0.6667, 0.384], ["Ga", 0.3333, 0.1667, 0.384], ["Ga", 0.5, 0.5, 0.384], ["Ga", 0.6667, 0.8333, 0.384], ["Ga", 0.5, 0.0, 0.384], ["Ga", 0.6667, 0.3333, 0.384], ["Ga", 0.8333, 0.6667, 0.384], ["Ga", 0.8333, 0.1667, 0.384], ["N", 0.1667, 0.6667, 0.3701], ["N", 0.3333, 1.0, 0.3701], ["N", 0.1667, 0.1667, 0.3701], ["N", 0.3333, 0.5, 0.3701], ["N", 0.5, 0.8333, 0.3701], ["N", 0.5, 0.3333, 0.3701], ["N", 0.6667, 0.6667, 0.3701], ["N", 0.8333, 1.0, 0.3701], ["N", 0.6667, 0.1667, 0.3701], ["N", 0.8333, 0.5, 0.3701], ["N", 0.0, 0.8333, 0.3701], ["N", 1.0, 0.3333, 0.3701], ["H", 0.3333, 1.0, 0.348], ["H", 0.1667, 0.1667, 0.348], ["H", 0.3333, 0.5, 0.348], ["H", 0.5, 0.8333, 0.348], ["H", 0.6667, 0.6667, 0.348], ["H", 0.6667, 0.1667, 0.348], ["H", 0.8333, 0.5, 0.348], ["H", 0.0, 0.8333, 0.348], ["H", 1.0, 0.3333, 0.348], ["Ga", 0.9994, 0.5039, 0.9999], ["Ga", 0.1703, 0.8381, 0.9986], ["Ga", 0.9939, 0.9999, 0.0007], ["Ga", 0.1661, 0.3333, 0.0004], ["Ga", 0.3328, 0.6661, 0.0003], ["Ga", 0.3301, 0.1679, 0.0008], ["Ga", 0.5003, 0.5018, 0.9991], ["Ga", 0.6667, 0.8356, 0.9988], ["Ga", 0.4997, 0.0051, 0.0008], ["Ga", 0.6684, 0.3362, 0.0018], ["Ga", 0.8308, 0.6649, 0.9983], ["Ga", 0.8312, 0.1679, 0.0026], ["N", 0.1674, 0.6704, 0.0134], ["N", 0.3316, 0.0025, 0.0145], ["N", 0.1633, 0.1663, 0.0142], ["N", 0.3327, 0.4999, 0.0144], ["N", 0.4991, 0.8353, 0.0127], ["N", 0.4986, 0.3343, 0.0132], ["N", 0.6661, 0.6689, 0.0129], ["N", 0.8293, 0.0001, 0.0153], ["N", 0.666, 0.1687, 0.0156], ["N", 0.8344, 0.5027, 0.015], ["N", 0.0, 0.8337, 0.0121], ["N", 0.0006, 0.3366, 0.0133], ["Ga", 0.1669, 0.6675, 0.056], ["Ga", 0.3328, 1.0, 0.0566], ["Ga", 0.1662, 0.1666, 0.0566], ["Ga", 0.3336, 0.5, 0.0564], ["Ga", 0.5004, 0.8336, 0.0559], ["Ga", 0.4998, 0.3337, 0.0562], ["Ga", 0.6669, 0.6671, 0.0557], ["Ga", 0.8325, 0.9994, 0.057], ["Ga", 0.6664, 0.1668, 0.0572], ["Ga", 0.8339, 0.5009, 0.0567], ["Ga", 0.0001, 0.8329, 0.0555], ["Ga", 0.0006, 0.3343, 0.0563], ["N", 0.0, 0.5, 0.0704], ["N", 0.1667, 0.8333, 0.0704], ["N", 0.0, 0.0, 0.0704], ["N", 0.1667, 0.3333, 0.0704], ["N", 0.3333, 0.6667, 0.0704], ["N", 0.3333, 0.1667, 0.0704], ["N", 0.5, 0.5, 0.0704], ["N", 0.6667, 0.8333, 0.0704], ["N", 0.5, 0.0, 0.0704], ["N", 0.6667, 0.3333, 0.0704], ["N", 0.8333, 0.6667, 0.0704], ["N", 0.8333, 0.1667, 0.0704], ["Ga", 0.0, 0.5, 0.1129], ["Ga", 0.1667, 0.8333, 0.1129], ["Ga", 0.0, 0.0, 0.1129], ["Ga", 0.1667, 0.3333, 0.1129], ["Ga", 0.3333, 0.6667, 0.1129], ["Ga", 0.3333, 0.1667, 0.1129], ["Ga", 0.5, 0.5, 0.1129], ["Ga", 0.6667, 0.8333, 0.1129], ["Ga", 0.5, 0.0, 0.1129], ["Ga", 0.6667, 0.3333, 0.1129], ["Ga", 0.8333, 0.6667, 0.1129], ["Ga", 0.8333, 0.1667, 0.1129], ["N", 0.1667, 0.6667, 0.1268], ["N", 0.3333, 1.0, 0.1268], ["N", 0.1667, 0.1667, 0.1268], ["N", 0.3333, 0.5, 0.1268], ["N", 0.5, 0.8333, 0.1268], ["N", 0.5, 0.3333, 0.1268], ["N", 0.6667, 0.6667, 0.1268], ["N", 0.8333, 1.0, 0.1268], ["N", 0.6667, 0.1667, 0.1268], ["N", 0.8333, 0.5, 0.1268], ["N", 0.0, 0.8333, 0.1268], ["N", 1.0, 0.3333, 0.1268], ["Ga", 0.1667, 0.6667, 0.1693], ["Ga", 0.3333, 1.0, 0.1693], ["Ga", 0.1667, 0.1667, 0.1693], ["Ga", 0.3333, 0.5, 0.1693], ["Ga", 0.5, 0.8333, 0.1693], ["Ga", 0.5, 0.3333, 0.1693], ["Ga", 0.6667, 0.6667, 0.1693], ["Ga", 0.8333, 1.0, 0.1693], ["Ga", 0.6667, 0.1667, 0.1693], ["Ga", 0.8333, 0.5, 0.1693], ["Ga", 0.0, 0.8333, 0.1693], ["Ga", 1.0, 0.3333, 0.1693], ["N", 0.0, 0.5, 0.1833], ["N", 0.1667, 0.8333, 0.1833], ["N", 0.0, 0.0, 0.1833], ["N", 0.1667, 0.3333, 0.1833], ["N", 0.3333, 0.6667, 0.1833], ["N", 0.3333, 0.1667, 0.1833], ["N", 0.5, 0.5, 0.1833], ["N", 0.6667, 0.8333, 0.1833], ["N", 0.5, 0.0, 0.1833], ["N", 0.6667, 0.3333, 0.1833], ["N", 0.8333, 0.6667, 0.1833], ["N", 0.8333, 0.1667, 0.1833], ["Ga", 0.0, 0.5, 0.2258], ["Ga", 0.1667, 0.8333, 0.2258], ["Ga", 0.0, 0.0, 0.2258], ["Ga", 0.1667, 0.3333, 0.2258], ["Ga", 0.3333, 0.6667, 0.2258], ["Ga", 0.3333, 0.1667, 0.2258], ["Ga", 0.5, 0.5, 0.2258], ["Ga", 0.6667, 0.8333, 0.2258], ["Ga", 0.5, 0.0, 0.2258], ["Ga", 0.6667, 0.3333, 0.2258], ["Ga", 0.8333, 0.6667, 0.2258], ["Ga", 0.8333, 0.1667, 0.2258], ["N", 0.1667, 0.6667, 0.2397], ["N", 0.3333, 1.0, 0.2397], ["N", 0.1667, 0.1667, 0.2397], ["N", 0.3333, 0.5, 0.2397], ["N", 0.5, 0.8333, 0.2397], ["N", 0.5, 0.3333, 0.2397], ["N", 0.6667, 0.6667, 0.2397], ["N", 0.8333, 1.0, 0.2397], ["N", 0.6667, 0.1667, 0.2397], ["N", 0.8333, 0.5, 0.2397], ["N", 0.0, 0.8333, 0.2397], ["N", 1.0, 0.3333, 0.2397], ["H", 0.3333, 1.0, 0.2619], ["H", 0.1667, 0.1667, 0.2619], ["H", 0.3333, 0.5, 0.2619], ["H", 0.5, 0.8333, 0.2619], ["H", 0.6667, 0.6667, 0.2619], ["H", 0.6667, 0.1667, 0.2619], ["H", 0.8333, 0.5, 0.2619], ["H", 0.0, 0.8333, 0.2619], ["H", 1.0, 0.3333, 0.2619], ["O", 0.6984, 0.3443, 0.9622], ["Ti", 0.8155, 0.0184, 0.9406], ["Zn", 0.8412, 0.3403, 0.6677], ["O", 0.0186, 0.3607, 0.6923], ["Ti", 0.514, 0.9238, 0.7826], ["O", 0.6045, 0.3888, 0.8167], ["O", 0.4893, 0.9697, 0.6476], ["O", 0.2504, 0.0927, 0.816], ["O", 0.795, 0.843, 0.6961], ["O", 0.1551, 0.1777, 0.6934], ["O", 0.3693, 0.8618, 0.7002], ["O", 0.5125, 0.1352, 0.9146], ["O", 0.69, 0.8667, 0.9589], ["Ti", 0.6182, 0.7179, 0.7822], ["Ti", 0.9455, 0.7699, 0.7815], ["Zn", 0.7426, 0.2397, 0.7659], ["Ti", 0.1064, 0.0931, 0.7957], ["O", 0.4506, 0.1282, 0.8588], ["Zn", 0.8596, 0.3496, 0.875], ["Zn", 0.3379, 0.5545, 0.8123], ["O", 0.2501, 0.0335, 0.9052], ["Zn", 0.7375, 0.0469, 0.8286], ["O", 0.867, 0.0247, 0.8528], ["O", 0.6815, 0.3806, 0.7614], ["O", 0.6349, 0.5483, 0.6988], ["O", 0.9539, 0.9228, 0.804], ["O", 0.6555, 0.0351, 0.7487], ["Ti", 0.5692, 0.0592, 0.8853], ["O", 0.8331, 0.6848, 0.8513], ["O", 0.4756, 0.7546, 0.7696], ["Ti", 0.2112, 0.5248, 0.8795], ["Ti", 0.3381, 0.0322, 0.9389], ["Ti", 0.1051, 0.8092, 0.7286], ["O", 0.8314, 0.4653, 0.7009], ["O", 0.6129, 0.792, 0.6486], ["O", 0.8189, 0.6341, 0.9594], ["O", 0.1815, 0.3334, 0.9596], ["O", 0.8491, 0.4303, 0.8377], ["O", 0.6583, 0.8487, 0.8125], ["Ti", 0.0116, 0.1613, 0.8738], ["Ti", 0.5335, 0.4019, 0.7789], ["Ti", 0.1369, 0.9884, 0.6726], ["O", 0.3777, 0.8661, 0.8133], ["O", 0.0051, 0.5295, 0.9597], ["O", 0.1869, 0.8719, 0.8567], ["Ti", 0.5102, 0.0122, 0.7206], ["Zn", 0.7467, 0.5409, 0.7335], ["Ti", 0.7474, 0.9423, 0.7223], ["O", 0.6238, 0.9662, 0.6967], ["O", 0.5031, 0.0528, 0.9623], ["O", 0.6947, 0.052, 0.9134], ["O", 0.1156, 0.1536, 0.7564], ["Zn", 0.316, 0.028, 0.785], ["O", 0.0376, 0.3454, 0.8725], ["O", 0.9978, 0.5224, 0.6498], ["O", 0.4823, 0.5306, 0.7997], ["Zn", 0.929, 0.632, 0.6734], ["Zn", 0.0338, 0.5167, 0.8167], ["O", 0.7869, 0.3394, 0.9132], ["O", 0.9779, 0.1026, 0.9113], ["Ti", 0.3056, 0.7871, 0.8483], ["O", 0.1718, 0.8907, 0.6467], ["O", 0.7517, 0.6563, 0.7948], ["O", 0.4073, 0.3345, 0.7075], ["O", 0.9142, 0.7105, 0.7437], ["Zn", 0.134, 0.1524, 0.9405], ["O", 0.1635, 0.1546, 0.8641], ["Ti", 0.9922, 0.1907, 0.6794], ["Zn", 0.4762, 0.1224, 0.6634], ["Zn", 0.6038, 0.2235, 0.8302], ["Ti", 0.33, 0.4918, 0.943], ["O", 0.4106, 0.9721, 0.7587], ["O", 0.1589, 0.3235, 0.6481], ["O", 0.8576, 0.1791, 0.6512], ["O", 0.6548, 0.3053, 0.6511], ["O", 0.9647, 0.6402, 0.8018], ["O", 0.3216, 0.6765, 0.6501], ["Zn", 0.1658, 0.5126, 0.6679], ["Zn", 0.9842, 0.4619, 0.7246], ["O", 0.0301, 0.8138, 0.6926], ["Zn", 0.8147, 0.8406, 0.8362], ["O", 0.0781, 0.2338, 0.8047], ["O", 0.2982, 0.1475, 0.9599], ["O", 0.4777, 0.4978, 0.9593], ["O", 0.3866, 0.2384, 0.7646], ["Ti", 0.259, 0.1857, 0.7297], ["O", 0.6482, 0.1148, 0.8011], ["O", 0.0101, 0.0191, 0.6518], ["O", 0.1282, 0.8977, 0.7679], ["O", 0.1199, 0.6211, 0.8515], ["O", 0.707, 0.1627, 0.8584], ["O", 0.2151, 0.8583, 0.9579], ["O", 0.4702, 0.4628, 0.6485], ["O", 0.3435, 0.6288, 0.85], ["Ti", 0.1139, 0.3445, 0.7693], ["O", 0.9488, 0.3326, 0.7569], ["O", 0.1171, 0.6588, 0.7268], ["O", 0.2739, 0.4283, 0.7459], ["O", 0.9004, 0.1033, 0.7124], ["O", 0.2364, 0.0219, 0.7155], ["O", 0.3258, 0.1638, 0.6525], ["O", 0.2133, 0.6474, 0.9031], ["Ti", 0.4673, 0.8196, 0.6736], ["O", 0.9407, 0.6216, 0.907], ["Zn", 0.0125, 0.7026, 0.8709], ["Ti", 0.266, 0.06, 0.8638], ["Ti", 0.4355, 0.5239, 0.7201], ["Zn", 0.1764, 0.68, 0.9413], ["O", 0.1644, 0.4969, 0.7938], ["Ti", 0.6752, 0.1953, 0.9396], ["Zn", 0.6162, 0.3698, 0.6897], ["O", 0.3163, 0.6379, 0.9601], ["O", 0.5435, 0.1726, 0.704], ["O", 0.5153, 0.6979, 0.701], ["O", 0.97, 0.021, 0.9619], ["O", 0.449, 0.8859, 0.8745], ["O", 0.3003, 0.4741, 0.6903], ["Ti", 0.8566, 0.5205, 0.9379], ["Ti", 0.318, 0.3421, 0.67], ["O", 0.3009, 0.4583, 0.9041], ["Ti", 0.787, 0.5493, 0.824], ["Ti", 0.6777, 0.7015, 0.675], ["O", 0.7435, 0.8409, 0.7548], ["O", 0.8093, 0.1592, 0.962], ["O", 0.8, 0.6678, 0.6498], ["O", 0.5677, 0.5457, 0.7509]]}, "structure_after_r2scan": {"lattice_angstrom": [[9.567, 5.524, 0.0], [-9.567, 5.524, 0.0], [0.0, 0.0, 46.008]], "sites_fractional": [["Ga", 0.9995, 0.502, 0.6102], ["Ga", 0.1678, 0.8366, 0.6086], ["Ga", 0.9981, 0.9964, 0.6112], ["Ga", 0.1637, 0.3288, 0.6083], ["Ga", 0.3299, 0.6641, 0.6111], ["Ga", 0.3309, 0.1626, 0.6106], ["Ga", 0.4964, 0.4951, 0.6096], ["Ga", 0.6588, 0.8259, 0.6097], ["Ga", 0.4989, 0.9923, 0.6082], ["Ga", 0.6635, 0.3284, 0.6112], ["Ga", 0.8275, 0.6625, 0.6094], ["Ga", 0.834, 0.1625, 0.6107], ["N", 0.1662, 0.6679, 0.5963], ["N", 0.3366, 0.0015, 0.5952], ["N", 0.1647, 0.1611, 0.5957], ["N", 0.3304, 0.4986, 0.5962], ["N", 0.4951, 0.8261, 0.5949], ["N", 0.4982, 0.3286, 0.5963], ["N", 0.6618, 0.6619, 0.5955], ["N", 0.8298, 0.9936, 0.5971], ["N", 0.6673, 0.1628, 0.5966], ["N", 0.8294, 0.4958, 0.5965], ["N", 0.9959, 0.8299, 0.5962], ["N", 0.9983, 0.3332, 0.5962], ["Ga", 0.167, 0.6669, 0.5537], ["Ga", 0.3342, 0.001, 0.5531], ["Ga", 0.1667, 0.1655, 0.5535], ["Ga", 0.3333, 0.5005, 0.5537], ["Ga", 0.4992, 0.832, 0.5531], ["Ga", 0.4999, 0.3325, 0.5538], ["Ga", 0.6659, 0.6661, 0.5533], ["Ga", 0.833, 0.9991, 0.5541], ["Ga", 0.6671, 0.1666, 0.5539], ["Ga", 0.8326, 0.4992, 0.5538], ["Ga", 0.9992, 0.8332, 0.5537], ["Ga", 0.9996, 0.3335, 0.5536], ["N", 0.0, 0.5, 0.5395], ["N", 0.1667, 0.8333, 0.5395], ["N", 0.0, 0.0, 0.5395], ["N", 0.1667, 0.3333, 0.5395], ["N", 0.3333, 0.6667, 0.5395], ["N", 0.3333, 0.1667, 0.5395], ["N", 0.5, 0.5, 0.5395], ["N", 0.6667, 0.8333, 0.5395], ["N", 0.5, 0.0, 0.5395], ["N", 0.6667, 0.3333, 0.5395], ["N", 0.8333, 0.6667, 0.5395], ["N", 0.8333, 0.1667, 0.5395], ["Ga", 0.0, 0.5, 0.4969], ["Ga", 0.1667, 0.8333, 0.4969], ["Ga", 0.0, 0.0, 0.4969], ["Ga", 0.1667, 0.3333, 0.4969], ["Ga", 0.3333, 0.6667, 0.4969], ["Ga", 0.3333, 0.1667, 0.4969], ["Ga", 0.5, 0.5, 0.4969], ["Ga", 0.6667, 0.8333, 0.4969], ["Ga", 0.5, 0.0, 0.4969], ["Ga", 0.6667, 0.3333, 0.4969], ["Ga", 0.8333, 0.6667, 0.4969], ["Ga", 0.8333, 0.1667, 0.4969], ["N", 0.1667, 0.6667, 0.483], ["N", 0.3333, 1.0, 0.483], ["N", 0.1667, 0.1667, 0.483], ["N", 0.3333, 0.5, 0.483], ["N", 0.5, 0.8333, 0.483], ["N", 0.5, 0.3333, 0.483], ["N", 0.6667, 0.6667, 0.483], ["N", 0.8333, 1.0, 0.483], ["N", 0.6667, 0.1667, 0.483], ["N", 0.8333, 0.5, 0.483], ["N", 0.0, 0.8333, 0.483], ["N", 1.0, 0.3333, 0.483], ["Ga", 0.1667, 0.6667, 0.4405], ["Ga", 0.3333, 1.0, 0.4405], ["Ga", 0.1667, 0.1667, 0.4405], ["Ga", 0.3333, 0.5, 0.4405], ["Ga", 0.5, 0.8333, 0.4405], ["Ga", 0.5, 0.3333, 0.4405], ["Ga", 0.6667, 0.6667, 0.4405], ["Ga", 0.8333, 1.0, 0.4405], ["Ga", 0.6667, 0.1667, 0.4405], ["Ga", 0.8333, 0.5, 0.4405], ["Ga", 0.0, 0.8333, 0.4405], ["Ga", 1.0, 0.3333, 0.4405], ["N", 0.0, 0.5, 0.4266], ["N", 0.1667, 0.8333, 0.4266], ["N", 0.0, 0.0, 0.4266], ["N", 0.1667, 0.3333, 0.4266], ["N", 0.3333, 0.6667, 0.4266], ["N", 0.3333, 0.1667, 0.4266], ["N", 0.5, 0.5, 0.4266], ["N", 0.6667, 0.8333, 0.4266], ["N", 0.5, 0.0, 0.4266], ["N", 0.6667, 0.3333, 0.4266], ["N", 0.8333, 0.6667, 0.4266], ["N", 0.8333, 0.1667, 0.4266], ["Ga", 0.0, 0.5, 0.384], ["Ga", 0.1667, 0.8333, 0.384], ["Ga", 0.0, 0.0, 0.384], ["Ga", 0.1667, 0.3333, 0.384], ["Ga", 0.3333, 0.6667, 0.384], ["Ga", 0.3333, 0.1667, 0.384], ["Ga", 0.5, 0.5, 0.384], ["Ga", 0.6667, 0.8333, 0.384], ["Ga", 0.5, 0.0, 0.384], ["Ga", 0.6667, 0.3333, 0.384], ["Ga", 0.8333, 0.6667, 0.384], ["Ga", 0.8333, 0.1667, 0.384], ["N", 0.1667, 0.6667, 0.3701], ["N", 0.3333, 1.0, 0.3701], ["N", 0.1667, 0.1667, 0.3701], ["N", 0.3333, 0.5, 0.3701], ["N", 0.5, 0.8333, 0.3701], ["N", 0.5, 0.3333, 0.3701], ["N", 0.6667, 0.6667, 0.3701], ["N", 0.8333, 1.0, 0.3701], ["N", 0.6667, 0.1667, 0.3701], ["N", 0.8333, 0.5, 0.3701], ["N", 0.0, 0.8333, 0.3701], ["N", 1.0, 0.3333, 0.3701], ["H", 0.3333, 1.0, 0.348], ["H", 0.1667, 0.1667, 0.348], ["H", 0.3333, 0.5, 0.348], ["H", 0.5, 0.8333, 0.348], ["H", 0.6667, 0.6667, 0.348], ["H", 0.6667, 0.1667, 0.348], ["H", 0.8333, 0.5, 0.348], ["H", 0.0, 0.8333, 0.348], ["H", 1.0, 0.3333, 0.348], ["Ga", 0.0028, 0.5047, 0.0013], ["Ga", 0.1745, 0.8384, 0.9983], ["Ga", 0.9983, 0.0021, 0.0009], ["Ga", 0.1699, 0.3375, 0.9999], ["Ga", 0.3347, 0.6676, 0.0002], ["Ga", 0.3332, 0.1689, 0.9995], ["Ga", 0.5004, 0.5049, 0.9977], ["Ga", 0.6703, 0.8373, 0.9988], ["Ga", 0.5038, 0.0067, 0.0006], ["Ga", 0.6722, 0.338, 0.001], ["Ga", 0.834, 0.6655, 0.998], ["Ga", 0.8349, 0.1691, 0.0027], ["N", 0.1702, 0.6724, 0.014], ["N", 0.3354, 0.0047, 0.0141], ["N", 0.1682, 0.1696, 0.0137], ["N", 0.3353, 0.5017, 0.0146], ["N", 0.5028, 0.8372, 0.0127], ["N", 0.5016, 0.337, 0.012], ["N", 0.6687, 0.6693, 0.0124], ["N", 0.8329, 0.0015, 0.0153], ["N", 0.6695, 0.1709, 0.0153], ["N", 0.8364, 0.5037, 0.0151], ["N", 0.0034, 0.8347, 0.0118], ["N", 0.0036, 0.337, 0.0138], ["Ga", 0.1675, 0.6681, 0.0563], ["Ga", 0.3332, 0.0004, 0.0563], ["Ga", 0.1671, 0.1673, 0.0562], ["Ga", 0.3339, 0.5001, 0.0563], ["Ga", 0.5007, 0.8339, 0.0558], ["Ga", 0.5, 0.3342, 0.0555], ["Ga", 0.6669, 0.6669, 0.0554], ["Ga", 0.8328, 0.9995, 0.057], ["Ga", 0.6667, 0.1672, 0.057], ["Ga", 0.8338, 0.5009, 0.0567], ["Ga", 0.0005, 0.8328, 0.0553], ["Ga", 0.0011, 0.3342, 0.0565], ["N", 0.0, 0.5, 0.0704], ["N", 0.1667, 0.8333, 0.0704], ["N", 0.0, 0.0, 0.0704], ["N", 0.1667, 0.3333, 0.0704], ["N", 0.3333, 0.6667, 0.0704], ["N", 0.3333, 0.1667, 0.0704], ["N", 0.5, 0.5, 0.0704], ["N", 0.6667, 0.8333, 0.0704], ["N", 0.5, 0.0, 0.0704], ["N", 0.6667, 0.3333, 0.0704], ["N", 0.8333, 0.6667, 0.0704], ["N", 0.8333, 0.1667, 0.0704], ["Ga", 0.0, 0.5, 0.1129], ["Ga", 0.1667, 0.8333, 0.1129], ["Ga", 0.0, 0.0, 0.1129], ["Ga", 0.1667, 0.3333, 0.1129], ["Ga", 0.3333, 0.6667, 0.1129], ["Ga", 0.3333, 0.1667, 0.1129], ["Ga", 0.5, 0.5, 0.1129], ["Ga", 0.6667, 0.8333, 0.1129], ["Ga", 0.5, 0.0, 0.1129], ["Ga", 0.6667, 0.3333, 0.1129], ["Ga", 0.8333, 0.6667, 0.1129], ["Ga", 0.8333, 0.1667, 0.1129], ["N", 0.1667, 0.6667, 0.1268], ["N", 0.3333, 1.0, 0.1268], ["N", 0.1667, 0.1667, 0.1268], ["N", 0.3333, 0.5, 0.1268], ["N", 0.5, 0.8333, 0.1268], ["N", 0.5, 0.3333, 0.1268], ["N", 0.6667, 0.6667, 0.1268], ["N", 0.8333, 1.0, 0.1268], ["N", 0.6667, 0.1667, 0.1268], ["N", 0.8333, 0.5, 0.1268], ["N", 0.0, 0.8333, 0.1268], ["N", 1.0, 0.3333, 0.1268], ["Ga", 0.1667, 0.6667, 0.1693], ["Ga", 0.3333, 1.0, 0.1693], ["Ga", 0.1667, 0.1667, 0.1693], ["Ga", 0.3333, 0.5, 0.1693], ["Ga", 0.5, 0.8333, 0.1693], ["Ga", 0.5, 0.3333, 0.1693], ["Ga", 0.6667, 0.6667, 0.1693], ["Ga", 0.8333, 1.0, 0.1693], ["Ga", 0.6667, 0.1667, 0.1693], ["Ga", 0.8333, 0.5, 0.1693], ["Ga", 0.0, 0.8333, 0.1693], ["Ga", 1.0, 0.3333, 0.1693], ["N", 0.0, 0.5, 0.1833], ["N", 0.1667, 0.8333, 0.1833], ["N", 0.0, 0.0, 0.1833], ["N", 0.1667, 0.3333, 0.1833], ["N", 0.3333, 0.6667, 0.1833], ["N", 0.3333, 0.1667, 0.1833], ["N", 0.5, 0.5, 0.1833], ["N", 0.6667, 0.8333, 0.1833], ["N", 0.5, 0.0, 0.1833], ["N", 0.6667, 0.3333, 0.1833], ["N", 0.8333, 0.6667, 0.1833], ["N", 0.8333, 0.1667, 0.1833], ["Ga", 0.0, 0.5, 0.2258], ["Ga", 0.1667, 0.8333, 0.2258], ["Ga", 0.0, 0.0, 0.2258], ["Ga", 0.1667, 0.3333, 0.2258], ["Ga", 0.3333, 0.6667, 0.2258], ["Ga", 0.3333, 0.1667, 0.2258], ["Ga", 0.5, 0.5, 0.2258], ["Ga", 0.6667, 0.8333, 0.2258], ["Ga", 0.5, 0.0, 0.2258], ["Ga", 0.6667, 0.3333, 0.2258], ["Ga", 0.8333, 0.6667, 0.2258], ["Ga", 0.8333, 0.1667, 0.2258], ["N", 0.1667, 0.6667, 0.2397], ["N", 0.3333, 1.0, 0.2397], ["N", 0.1667, 0.1667, 0.2397], ["N", 0.3333, 0.5, 0.2397], ["N", 0.5, 0.8333, 0.2397], ["N", 0.5, 0.3333, 0.2397], ["N", 0.6667, 0.6667, 0.2397], ["N", 0.8333, 1.0, 0.2397], ["N", 0.6667, 0.1667, 0.2397], ["N", 0.8333, 0.5, 0.2397], ["N", 0.0, 0.8333, 0.2397], ["N", 1.0, 0.3333, 0.2397], ["H", 0.3333, 1.0, 0.2619], ["H", 0.1667, 0.1667, 0.2619], ["H", 0.3333, 0.5, 0.2619], ["H", 0.5, 0.8333, 0.2619], ["H", 0.6667, 0.6667, 0.2619], ["H", 0.6667, 0.1667, 0.2619], ["H", 0.8333, 0.5, 0.2619], ["H", 0.0, 0.8333, 0.2619], ["H", 1.0, 0.3333, 0.2619], ["O", 0.7089, 0.3452, 0.9616], ["Ti", 0.8283, 0.0189, 0.9409], ["Zn", 0.846, 0.3299, 0.6672], ["O", 0.0217, 0.3456, 0.6918], ["Ti", 0.5576, 0.9259, 0.7822], ["O", 0.6335, 0.3823, 0.816], ["O", 0.4884, 0.9634, 0.6483], ["O", 0.2881, 0.0727, 0.8162], ["O", 0.8012, 0.8271, 0.6923], ["O", 0.1649, 0.1708, 0.693], ["O", 0.3723, 0.8526, 0.7035], ["O", 0.5334, 0.1384, 0.9138], ["O", 0.7015, 0.8689, 0.9591], ["Ti", 0.6508, 0.7085, 0.7825], ["Ti", 0.987, 0.7524, 0.7786], ["Zn", 0.7625, 0.237, 0.7675], ["Ti", 0.175, 0.1092, 0.7918], ["O", 0.4832, 0.1202, 0.8583], ["Zn", 0.8829, 0.3322, 0.8763], ["Zn", 0.374, 0.5733, 0.8075], ["O", 0.274, 0.0091, 0.9033], ["Zn", 0.7706, 0.038, 0.8301], ["O", 0.9143, 0.0215, 0.85], ["O", 0.6844, 0.3611, 0.7604], ["O", 0.6413, 0.5409, 0.6992], ["O", 0.0187, 0.9225, 0.7969], ["O", 0.6747, 0.0172, 0.7483], ["Ti", 0.5828, 0.0512, 0.8854], ["O", 0.8738, 0.6862, 0.8498], ["O", 0.4954, 0.7394, 0.7754], ["Ti", 0.2401, 0.4991, 0.8788], ["Ti", 0.3514, 0.029, 0.9387], ["Ti", 0.1366, 0.7834, 0.723], ["O", 0.8301, 0.4478, 0.7011], ["O", 0.6094, 0.7849, 0.6487], ["O", 0.8284, 0.6315, 0.959], ["O", 0.1839, 0.3424, 0.9591], ["O", 0.8695, 0.4194, 0.8397], ["O", 0.7095, 0.8522, 0.8105], ["Ti", 0.0474, 0.1539, 0.8733], ["Ti", 0.5421, 0.3865, 0.7802], ["Ti", 0.141, 0.9815, 0.6728], ["O", 0.409, 0.8587, 0.815], ["O", 0.0099, 0.5219, 0.9614], ["O", 0.2117, 0.8592, 0.8544], ["Ti", 0.5211, 0.004, 0.7223], ["Zn", 0.7566, 0.5343, 0.7343], ["Ti", 0.7524, 0.9193, 0.7193], ["O", 0.6288, 0.9593, 0.6962], ["O", 0.515, 0.0535, 0.9618], ["O", 0.7112, 0.0534, 0.9138], ["O", 0.1263, 0.1466, 0.7533], ["Zn", 0.3123, 0.9427, 0.7935], ["O", 0.0617, 0.3322, 0.8695], ["O", 0.9988, 0.5149, 0.6504], ["O", 0.5146, 0.5261, 0.8014], ["Zn", 0.9256, 0.6177, 0.6737], ["Zn", 0.06, 0.503, 0.822], ["O", 0.8113, 0.3465, 0.9132], ["O", 0.9965, 0.1021, 0.9106], ["Ti", 0.3324, 0.7731, 0.8501], ["O", 0.1821, 0.8912, 0.6466], ["O", 0.791, 0.6552, 0.7931], ["O", 0.416, 0.3277, 0.7076], ["O", 0.945, 0.6857, 0.7413], ["Zn", 0.148, 0.1648, 0.9407], ["O", 0.2023, 0.1496, 0.8647], ["Ti", 0.9983, 0.1793, 0.6779], ["Zn", 0.4799, 0.1195, 0.664], ["Zn", 0.6389, 0.2206, 0.8305], ["Ti", 0.3247, 0.4992, 0.9399], ["O", 0.4471, 0.9766, 0.7617], ["O", 0.1676, 0.3111, 0.648], ["O", 0.8608, 0.1706, 0.6505], ["O", 0.6577, 0.2995, 0.6515], ["O", 0.9909, 0.6189, 0.8017], ["O", 0.3223, 0.6723, 0.6519], ["Zn", 0.1718, 0.5345, 0.6771], ["Zn", 0.9755, 0.4343, 0.7246], ["O", 0.0402, 0.8013, 0.6916], ["Zn", 0.8797, 0.8509, 0.8301], ["O", 0.1387, 0.2384, 0.8042], ["O", 0.3059, 0.1471, 0.9582], ["O", 0.4725, 0.5117, 0.9584], ["O", 0.3751, 0.2306, 0.7678], ["Ti", 0.2671, 0.1732, 0.728], ["O", 0.6839, 0.1089, 0.8018], ["O", 0.0138, 0.0131, 0.6518], ["O", 0.1715, 0.8406, 0.7637], ["O", 0.1466, 0.6097, 0.8571], ["O", 0.732, 0.1459, 0.8595], ["O", 0.2249, 0.8584, 0.958], ["O", 0.4806, 0.472, 0.6495], ["O", 0.369, 0.618, 0.8492], ["Ti", 0.1365, 0.3424, 0.7701], ["O", 0.9644, 0.3241, 0.7581], ["O", 0.1279, 0.6219, 0.7133], ["O", 0.2942, 0.436, 0.7478], ["O", 0.9053, 0.0832, 0.7099], ["O", 0.2425, 0.0082, 0.7138], ["O", 0.3337, 0.1644, 0.6524], ["O", 0.245, 0.5964, 0.9097], ["Ti", 0.4737, 0.8177, 0.6734], ["O", 0.9979, 0.6406, 0.9114], ["Zn", 0.039, 0.7004, 0.8724], ["Ti", 0.2954, 0.0487, 0.8622], ["Ti", 0.4496, 0.5193, 0.7209], ["Zn", 0.1745, 0.6784, 0.9383], ["O", 0.1826, 0.49, 0.7953], ["Ti", 0.6904, 0.1987, 0.939], ["Zn", 0.6205, 0.3581, 0.6918], ["O", 0.3143, 0.6425, 0.961], ["O", 0.5458, 0.1598, 0.7048], ["O", 0.527, 0.695, 0.7025], ["O", 0.9827, 0.0274, 0.9621], ["O", 0.4595, 0.8699, 0.8786], ["O", 0.3075, 0.4689, 0.692], ["Ti", 0.8752, 0.5223, 0.9385], ["Ti", 0.3237, 0.3418, 0.6698], ["O", 0.3087, 0.4142, 0.9024], ["Ti", 0.8176, 0.5441, 0.8235], ["Ti", 0.6732, 0.6822, 0.6731], ["O", 0.7515, 0.818, 0.7512], ["O", 0.82, 0.1601, 0.9621], ["O", 0.7992, 0.6534, 0.6492], ["O", 0.5814, 0.5308, 0.7516]]}, "definitions": "The barrier for holes is the channel's valence edge less the insulator's, and that for electrons is the insulator's conduction edge less the channel's. By our own rule, the glass's valence edge passes over one filled level for every 20 anions, which in oxides usually puts it 0.2 to 0.7 eV under the highest, and with nitrogen can put it further. Its conduction edge passes over up to as many empty levels that are spread over fewer than ten atoms.", "notes_on_the_results": {"known_limit": "Against 12 measured cases on GaN and SiC, ten of this method's conduction edges were within about 0.8 eV, as often high as low. MgO's was about 3 eV too low, and that of an oxide of Al and Ti 1.5 eV too high. So a change in the barrier for electrons between insulators was no better than predicting none. "}, "run_times": ["r²SCAN and HSE06 on the channel's crystal (4 atoms): 11 s on 16 vCPUs (Intel Xeon).", "melt, quench and vibrations of the glass with PET-MAD, 6 runs (117 atoms): 964 to 1,126 s each on 4 vCPUs (Intel Xeon).", "r²SCAN relaxation of the glass in the DFT code, 6 runs (117 atoms): 205 to 996 s each on 16 vCPUs (AMD EPYC, Intel Xeon).", "levels of the glass in the DFT code, once with HSE06 and twice with dielectric-dependent PBE0, 6 runs (117 atoms): 366 to 647 s each on 16 vCPUs (AMD EPYC, Intel Xeon).", "melt and quench of the insulator on the channel with PET-MAD, 10 runs (294 atoms): 1,125 to 1,702 s each on 16 vCPUs (AMD EPYC).", "r²SCAN relaxation of the stack in the DFT code, 10 runs (384 atoms): 372 to 814 s each on 16 vCPUs (AMD EPYC, Intel Xeon)."]}